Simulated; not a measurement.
{"formula": "Tb2MgGe2", "space_group": "P4/mbm", "property": "surface energy and work function", "of": {"face": "(1 1 0)", "terminations": ["2 Mg, with Tb at 0.74 Å beneath it as cut", "Tb, with Ge at 0.57 Å beneath it as cut"]}, "method": {"name": "r²SCAN on a slab", "program": "our DFT code", "known_error": "In our r²SCAN tests, work functions were 0.2 eV too low on average and up to 0.7 (37 faces of 16 crystals), and five elements' mean surface energies within 21% of measurement; compounds' are untested."}, "notes": ["The surface stress is rough: in our test on one face of a metal, it went from 0.8 to 1.9 N/m with the mesh and the thickness.", "The cut breaks 18.3 Tb–Mg (3.42 Å), 9.2 Mg–Ge (2.89 Å) and 9.2 Tb–Ge (2.95 Å) bonds per nm², for the two new faces together.", "The slab's two sides differ, so its energy and stress are their means, and any pair of numbers is in the order of the terminations.", "The slab is bare and stoichiometric. A learned potential (PET-OMat) chose its cut and starting positions, from which r²SCAN relaxed it, with its middle held. A reconstruction may have been missed, and no other thickness was tried.", "The remaining notes are on the crystal's structure and ground state.", "Tb is calculated as trivalent, with its 4f electrons held in the core, so their moment and levels are left out. Its PAW file is pslibrary's, regenerated with an added f projector that was set by agreement with VASP."], "structure": {"cell": {"a": 7.272, "c": 4.245}, "sites": [["Tb", "4g", 0.178, 0.678, 0], ["Mg", "2b", 0, 0, 0.5], ["Ge", "4h", 0.3778, 0.8778, 0.5]], "relaxed_in": "r²SCAN", "starting_structure": "a calculated one from the Materials Project", "slab": {"atoms": 30, "thickness_A": 15.4, "surface_cell": {"a": 4.25, "b": 10.28, "gamma": 90.0}}}, "values": {"mean_surface_energy_J_per_m2": 1.47, "work_function_eV": [3.7, 2.7], "mean_tensile_surface_stress_averaged_over_directions_N_per_m": 0.9, "outer_atoms_move_out_from_slab_middle_A": [{"Mg": -0.04}, {"Tb": -0.21}]}, "ground_state": {"method": "r²SCAN", "program": "our DFT code", "energy_above_hull_meV_per_atom": 0, "magnetic_order_without_4f_moments": "none"}, "notes_on_the_results": {"notes": ["Another cut of this face gives 1.41 J/m²."]}, "run_times": {"this_property": ["The learned potential PET-OMat, first guess at the structure, which DFT may not use (10 atoms): 10 s on 4 vCPUs (AMD EPYC).", "The learned potential PET-OMat, screening and relaxations of candidate slabs, 4 runs (at most 112 atoms): from 32 s (1 face) to 2.0 min (12 faces) on 16 vCPUs (AMD EPYC), summing to 3.9 min.", "Our DFT code, r²SCAN relaxation in a fixed cell, 2 runs (cell with vacuum): 2.5 min (20 atoms, 45 k-points, 5 steps) and 3.6 min (30 atoms, 36 k-points, 4 steps) on 4 vCPUs (Intel Xeon 6975P-C).", "Our DFT code, r²SCAN relaxation in a fixed cell (40 atoms, 27 k-points, cell with vacuum, 5 steps): 5 s on one H100 GPU.", "Our DFT code, r²SCAN single point, 3 runs: from 9 s (10 atoms, 936 k-points) to 1.7 min (30 atoms, 78 k-points, cell with vacuum) on 16 vCPUs (AMD EPYC), summing to 2.6 min.", "Our DFT code, r²SCAN single point (40 atoms, 52 k-points, cell with vacuum): 5 s on one H100 GPU.", "Our DFT code, r²SCAN single point, 2 runs: 47 s (10 atoms, 1,014 k-points) and 2.1 min (20 atoms, 468 k-points) on 4 vCPUs.", "Our DFT code, r²SCAN relaxation in a fixed cell, 2 runs (30 atoms, cell with vacuum): 34 s (25 k-points, 6 steps) and 61 s (36 k-points, 5 steps) on 16 vCPUs (AMD EPYC).", "Our DFT code, r²SCAN single point, 3 runs: from 13 s (10 atoms, 1,024 k-points) to 45 s (30 atoms, 64 k-points, cell with vacuum) on 16 vCPUs (AMD EPYC), summing to 1.7 min.", "Together these used 3.2 vCPU-hours and 9 s of an H100.", "These runs were for 5 cuts of its faces together."]}}